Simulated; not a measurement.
{"material": "amorphous SiO₂/largely crystalline HfO₂ with an oxide layer of 75% Be and 25% Ge", "family": "dipole layers between amorphous silica and largely crystalline hafnia", "design": {"dopant": "Be", "codopant": "Ge", "share": 25}, "added_cations_1e14_per_cm2": {"Be": 5.44, "Ge": 1.81}, "method": "Learned potentials made this structure. NEP89 quenched the two films, and PET-MAD relaxed them, and then, with every mass set to 25 u, melted the middle of the stack at 5000 K, held it at 3200 K for 4.5 ps, cooled it to 1400 K in 9 ps and then to 100 K, and relaxed it. r²SCAN at 500 eV (PAW, Γ point, dipole correction) then relaxed it for up to 12 steps, towards 0.12 eV/Å. Atoms tagged 0 stayed where the potentials put them, and those tagged 2 moved as one body. The undoped stacks' and crystalline oxides' values were calculated beforehand in the DFT code, with the same PAW files. A threshold shift is the vacuum step of a blank, which is the same stack with a layer of HfO₂, less this stack's.", "check_against_measurements": "This method missed its check: for six elements, differences between mean shifts were 0.32 V off, where 0.25 was allowed and predicting no change gives 0.44. That supports a large change's direction, and not its size. The other quantities are unchecked. No measured shift was compared for Be. No measured shift was compared for Ge.", "limits": "There is no silicon channel, gate metal or fixed charge, and the layer was put at the interface by hand. The potentials have no explicit long-range electrostatics. PET-MAD's energies favour large dipoles more than r²SCAN's do, so it probably exaggerates differences between layers. The slab's free faces can set its gap. The melt's height is fixed by an assumed volume for each oxide, which the added thickness mostly repeats.", "note": "This is one small glass. Its step scatters from glass to glass by 0.6 to 1.2 V, depending on the layer, so only the mean of many is a prediction. A state's shares are as the DFT code divides it among the atoms, and another division would give other shares.", "zero_of_the_shifts": "The blank only adds HfO₂ to HfO₂, which should shift nothing, yet its vacuum step lies 0.26 ± 0.05 V from that of the stack with no layer, for an unknown cause. So the zero of these shifts is unsure by about that much, and those from the blank were mostly more negative than the measured ones.", "threshold_shift_of_all_cells_V": {"mean": 0.095, "standard_error": 0.079, "cells": 124, "mean_from_the_stack_with_no_layer": 0.355}, "r2SCAN": {"vacuum_step_hafnia_less_silica_eV": -1.741, "slab_gap_eV": 3.865, "highest_filled_state_shares": {"O": 0.94, "Si": 0.03, "Hf": 0.01, "Ge": 0.0, "Be": 0.02}, "lowest_empty_state_shares": {"O": 0.41, "Si": 0.0, "Hf": 0.58, "Ge": 0.02, "Be": 0.0}, "threshold_shift_V": 0.064, "largest_force_left_eV_per_angstrom": 0.104, "dopants": {"Be": {"effective_coordination_number": 2.94, "oxygen_bond_angstrom": 1.554, "share_of_its_oxygens_on_Si": 0.36, "share_of_its_oxygens_on_Hf": 0.55}, "Ge": {"effective_coordination_number": 4.41, "oxygen_bond_angstrom": 1.787, "share_of_its_oxygens_on_Si": 0.0, "share_of_its_oxygens_on_Hf": 1.0}}, "Si_O_Si_bridges": 46, "oxygens_on_one_Si": 4, "O_O_bonds": 0}, "structure_from_the_learned_potentials": {"cell_angstrom": [10.5, 10.5, 28.0], "elements": "O O O O Si O O Si Si Si O O Si O O O O Si Si O O O O O Si Si O Si O O O O O Si Si Si O Si Si Si Si O O O O O O Si O O O O O O O O O O Si Si Si O O Si O O Si O O O Si O O O Hf O O Hf O O O Hf O O Hf O Hf Hf O O O O Hf Hf Hf O O O Hf Hf O O O O O O O Hf Hf Hf Hf O O Hf Hf O O O O Hf O O Hf Hf O Hf O Hf O O O Hf O O O O O O Hf O O O O O Ge O O O O Be Be O Ge O Be Be Be Be O O O O", "tags": "010010111110011101101110100110101000000001110010011010100001000001101110212112121222212221121112211222222211111112221111121121121212121222221211111111111111111111", "positions_angstrom": [[6.782, 2.084, 7.491], [9.472, 8.442, 10.584], [2.41, 1.189, 8.288], [6.141, 0.869, 5.251], [1.132, 6.582, 12.019], [6.708, 7.78, 6.519], [5.016, 7.368, 12.239], [9.191, 1.25, 11.928], [10.321, 5.216, 9.781], [6.234, 8.396, 12.066], [2.376, 3.263, 11.85], [4.824, 8.987, 5.372], [7.979, 6.825, 6.938], [4.792, 2.027, 12.054], [4.54, 6.069, 10.047], [0.245, 5.634, 12.943], [10.348, 5.186, 8.173], [2.419, 0.397, 9.69], [8.436, 7.394, 9.92], [9.706, 1.882, 7.893], [1.388, 1.257, 10.554], [6.594, 8.552, 13.679], [8.838, 5.826, 10.201], [5.014, 4.557, 7.688], [5.195, 0.732, 11.071], [10.426, 5.354, 6.557], [1.465, 5.712, 6.106], [0.985, 2.673, 11.244], [2.066, 9.358, 9.357], [2.702, 5.34, 8.383], [0.225, 3.722, 10.273], [10.083, 3.88, 6.001], [10.444, 2.221, 12.375], [9.359, 0.531, 8.728], [7.016, 2.098, 5.878], [4.957, 0.007, 5.979], [5.346, 5.989, 5.429], [6.513, 0.741, 8.348], [1.21, 9.049, 8.011], [5.143, 7.518, 6.039], [9.977, 2.309, 6.347], [7.075, 7.799, 10.793], [9.504, 10.254, 12.519], [2.72, 6.346, 12.17], [9.336, 6.486, 6.062], [7.905, 10.429, 8.366], [3.794, 0.274, 10.476], [2.366, 6.455, 7.256], [0.948, 1.643, 6.012], [5.852, 9.963, 11.803], [6.117, 1.196, 9.844], [7.331, 5.355, 7.127], [0.892, 8.198, 12.276], [8.602, 1.874, 5.538], [4.068, 3.519, 9.883], [1.222, 7.476, 7.802], [6.362, 3.542, 5.478], [3.753, 7.246, 6.902], [2.174, 0.802, 6.692], [4.203, 6.137, 11.651], [5.979, 4.816, 6.408], [10.334, 9.829, 8.287], [5.356, 10.391, 7.577], [4.13, 4.898, 9.004], [1.809, 9.721, 6.664], [0.873, 6.248, 10.434], [3.946, 3.344, 11.497], [3.577, 0.885, 5.872], [9.204, 1.019, 10.287], [4.618, 4.64, 12.21], [9.844, 8.709, 12.162], [8.545, 7.534, 8.257], [7.748, 5.503, 20.922], [4.764, 2.057, 16.795], [2.496, 6.622, 21.219], [2.519, 6.863, 19.113], [0.786, 6.798, 17.223], [9.498, 1.37, 21.22], [9.283, 9.383, 18.309], [7.746, 8.029, 20.73], [7.761, 1.224, 17.056], [4.246, 4.038, 22.319], [4.238, 2.782, 20.736], [5.997, 7.995, 22.682], [2.496, 1.373, 21.22], [5.594, 0.624, 14.824], [5.999, 6.621, 21.214], [4.246, 9.287, 22.317], [2.499, 5.188, 22.749], [9.63, 4.184, 18.535], [0.951, 9.896, 17.197], [0.744, 8.028, 20.733], [7.698, 8.232, 18.705], [4.727, 2.378, 14.825], [4.358, 3.07, 18.577], [6.0, 5.186, 22.743], [0.745, 2.779, 20.738], [5.978, 1.608, 18.983], [5.879, 0.312, 17.119], [5.998, 1.371, 21.219], [9.498, 2.743, 22.691], [2.494, 7.995, 22.688], [5.997, 10.435, 22.746], [2.498, 10.437, 22.747], [4.246, 0.256, 20.927], [7.746, 2.779, 20.735], [5.895, 6.878, 19.06], [9.367, 5.748, 17.132], [7.809, 2.88, 18.447], [0.738, 3.019, 18.653], [4.199, 8.326, 18.638], [4.114, 7.021, 17.122], [6.038, 9.414, 18.631], [0.747, 9.284, 22.318], [7.748, 9.283, 22.316], [9.498, 10.434, 22.747], [2.478, 4.15, 18.837], [9.213, 9.258, 15.456], [9.43, 6.409, 15.232], [9.588, 0.201, 16.61], [9.485, 6.917, 19.076], [7.748, 0.254, 20.929], [2.541, 5.668, 17.473], [5.974, 5.653, 17.321], [9.496, 7.992, 22.685], [0.614, 8.268, 18.603], [7.711, 6.918, 17.25], [7.749, 4.037, 22.315], [6.051, 4.138, 18.792], [9.496, 5.186, 22.745], [10.288, 1.758, 15.43], [0.748, 4.035, 22.322], [2.693, 1.52, 19.16], [5.996, 2.746, 22.687], [2.387, 9.337, 19.094], [0.748, 0.252, 20.927], [0.749, 5.501, 20.929], [2.496, 2.746, 22.692], [9.499, 6.62, 21.216], [4.238, 8.031, 20.733], [9.619, 1.695, 18.964], [4.246, 5.505, 20.928], [6.3, 9.036, 15.986], [7.704, 4.369, 16.956], [2.372, 0.238, 17.915], [2.718, 2.652, 14.672], [0.993, 4.205, 16.549], [3.902, 10.078, 17.296], [8.156, 4.748, 13.62], [9.404, 5.752, 13.714], [6.237, 9.76, 14.608], [1.701, 1.833, 17.148], [1.257, 2.672, 15.619], [9.038, 7.755, 13.19], [6.388, 7.701, 15.073], [6.877, 4.985, 14.473], [7.63, 3.291, 13.342], [9.266, 7.897, 14.722], [7.907, 1.995, 12.556], [6.23, 3.522, 14.332], [4.223, 4.516, 17.002], [6.222, 6.179, 15.244]]}, "structure_after_r2SCAN": {"cell_angstrom": [10.5, 10.5, 28.0], "elements": "O O O O Si O O Si Si Si O O Si O O O O Si Si O O O O O Si Si O Si O O O O O Si Si Si O Si Si Si Si O O O O O O Si O O O O O O O O O O Si Si Si O O Si O O Si O O O Si O O O Hf O O Hf O O O Hf O O Hf O Hf Hf O O O O Hf Hf Hf O O O Hf Hf O O O O O O O Hf Hf Hf Hf O O Hf Hf O O O O Hf O O Hf Hf O Hf O Hf O O O Hf O O O O O O Hf O O O O O Ge O O O O Be Be O Ge O Be Be Be Be O O O O", "tags": "010010111110011101101110100110101000000001110010011010100001000001101110212112121222212221121112211222222211111112221111121121121212121222221211111111111111111111", "positions_angstrom": [[6.782, 2.084, 7.491], [9.531, 8.395, 10.638], [2.41, 1.189, 8.288], [6.141, 0.869, 5.251], [1.359, 6.606, 11.833], [6.708, 7.78, 6.519], [5.259, 7.265, 12.268], [9.334, 1.153, 11.917], [10.404, 5.228, 9.772], [6.356, 8.38, 11.946], [2.458, 3.232, 11.915], [4.824, 8.987, 5.372], [7.979, 6.825, 6.938], [4.908, 2.011, 12.05], [4.705, 6.047, 9.987], [0.614, 5.519, 12.705], [10.348, 5.186, 8.173], [2.441, 0.398, 9.686], [8.516, 7.38, 9.898], [9.706, 1.882, 7.893], [1.439, 1.274, 10.561], [7.0, 8.51, 13.431], [8.932, 5.828, 10.227], [5.014, 4.557, 7.688], [5.23, 0.716, 11.053], [10.426, 5.354, 6.557], [1.465, 5.712, 6.106], [1.07, 2.691, 11.262], [2.08, 9.364, 9.351], [2.702, 5.34, 8.383], [0.333, 3.751, 10.29], [10.083, 3.88, 6.001], [10.528, 2.188, 12.372], [9.359, 0.531, 8.728], [7.016, 2.098, 5.878], [4.957, 0.007, 5.979], [5.346, 5.989, 5.429], [6.513, 0.741, 8.348], [1.21, 9.049, 8.011], [5.143, 7.518, 6.039], [9.977, 2.309, 6.347], [7.114, 7.816, 10.631], [9.659, 10.179, 12.547], [2.936, 6.433, 11.973], [9.336, 6.486, 6.062], [7.905, 10.429, 8.366], [3.82, 0.298, 10.464], [2.366, 6.455, 7.256], [0.948, 1.643, 6.012], [5.845, 9.908, 11.742], [6.147, 1.205, 9.841], [7.331, 5.355, 7.127], [1.083, 8.194, 12.174], [8.602, 1.874, 5.538], [4.05, 3.533, 9.909], [1.222, 7.476, 7.802], [6.362, 3.542, 5.478], [3.753, 7.246, 6.902], [2.174, 0.802, 6.692], [4.422, 6.101, 11.593], [5.979, 4.816, 6.408], [10.334, 9.829, 8.287], [5.356, 10.391, 7.577], [4.13, 4.898, 9.004], [1.809, 9.721, 6.664], [0.986, 6.313, 10.277], [4.016, 3.323, 11.528], [3.577, 0.885, 5.872], [9.284, 0.952, 10.294], [4.743, 4.609, 12.202], [10.011, 8.634, 12.188], [8.545, 7.534, 8.257], [8.66, 5.217, 20.72], [5.52, 1.81, 16.675], [3.408, 6.336, 21.017], [3.414, 6.6, 18.916], [1.682, 6.552, 17.012], [10.41, 1.084, 21.018], [10.202, 9.134, 18.25], [8.658, 7.743, 20.528], [8.615, 1.005, 16.898], [5.158, 3.752, 22.117], [5.15, 2.495, 20.534], [6.909, 7.708, 22.48], [3.408, 1.087, 21.018], [6.305, 0.527, 14.663], [6.91, 6.334, 21.012], [5.158, 9.001, 22.115], [3.411, 4.902, 22.547], [10.474, 3.898, 18.412], [1.838, 9.642, 17.041], [1.656, 7.742, 20.531], [8.599, 7.984, 18.514], [5.372, 2.239, 14.724], [5.231, 2.849, 18.407], [6.912, 4.9, 22.541], [1.657, 2.493, 20.536], [6.851, 1.365, 18.804], [6.729, 0.123, 16.933], [6.91, 1.085, 21.017], [10.41, 2.457, 22.489], [3.406, 7.709, 22.486], [6.909, 10.149, 22.544], [3.41, 10.151, 22.545], [5.158, -0.03, 20.725], [8.658, 2.492, 20.533], [6.795, 6.626, 18.871], [10.262, 5.46, 16.985], [8.681, 2.648, 18.255], [1.618, 2.754, 18.465], [5.101, 8.091, 18.45], [5.004, 6.788, 16.952], [6.944, 9.16, 18.393], [1.659, 8.998, 22.116], [8.66, 8.997, 22.114], [10.41, 10.147, 22.545], [3.358, 3.906, 18.627], [10.108, 8.954, 15.48], [10.207, 6.111, 15.092], [10.446, -0.039, 16.558], [10.399, 6.634, 18.875], [8.66, -0.032, 20.727], [3.428, 5.435, 17.276], [6.862, 5.44, 17.126], [10.408, 7.706, 22.483], [1.527, 8.006, 18.414], [8.602, 6.666, 17.079], [8.661, 3.751, 22.113], [6.933, 3.903, 18.591], [10.408, 4.9, 22.543], [11.055, 1.489, 15.293], [1.66, 3.749, 22.12], [3.568, 1.268, 18.96], [6.908, 2.46, 22.485], [3.293, 9.082, 18.923], [1.66, -0.034, 20.726], [1.661, 5.215, 20.727], [3.408, 2.459, 22.49], [10.411, 6.334, 21.014], [5.15, 7.745, 20.531], [10.551, 1.385, 18.717], [5.158, 5.219, 20.726], [7.199, 8.932, 15.747], [8.583, 4.116, 16.765], [3.257, -0.014, 17.726], [3.401, 2.495, 14.484], [1.744, 3.952, 16.42], [4.781, 9.816, 17.11], [8.664, 4.603, 13.417], [9.908, 5.53, 13.612], [6.919, 9.684, 14.412], [2.555, 1.582, 16.942], [1.985, 2.434, 15.467], [9.383, 7.624, 13.285], [7.125, 7.637, 14.82], [7.428, 4.944, 14.245], [8.002, 3.208, 13.225], [9.98, 7.629, 14.716], [8.032, 1.864, 12.52], [6.704, 3.535, 14.2], [5.103, 4.278, 16.777], [6.985, 6.133, 15.082]]}, "run_times": ["melt and quench of 2 cells with the learned potential PET-MAD, 64 runs (162 atoms): 2,275 to 5,627 s each on 4 vCPUs (AMD EPYC, Intel Xeon).", "r²SCAN relaxation, 128 runs (162 atoms): 109 to 960 s each on 16 vCPUs (AMD EPYC, Intel Xeon).", "HSE06 single point, 4 runs (162 atoms): 334 to 816 s each on 16 vCPUs (AMD EPYC, Intel Xeon)."]}